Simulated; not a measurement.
{"formula": "AcRh3Sn2", "space_group": "P6/mmm", "property": "relaxed structure and formation energy", "method": {"name": "r²SCAN", "program": "dft", "known_error": "On alloys and other crystals with few anions or none in our tests, it missed measured formation enthalpies by 0.05 eV per atom and volumes by 1.5% on average."}, "notes": ["A learned potential took the relaxation's first steps, and DFT finished it. No distortion of lower symmetry was looked for, except any that an order of spins or orbitals brings, so the crystal may be unstable against one.", "The values with spin–orbit coupling rest on a further run, with no atom moved. All the others leave it out.", "The hull is built from a list of measured and predicted phases of these elements, in the same method. Most of those were relaxed by a learned potential and then loosely by DFT, which in a few left the potential's cell as it was.", "In our tests the cohesive energies of 22 transition metals missed by 0.4 eV per atom on average, and a compound carries its elements' errors in proportion.", "The states at the Fermi level are averaged over about 0.1 eV.", "The formation energy is relative to fcc Ac, fcc Rh and grey Sn.", "Our list of phases has no other structure of this formula, so none was compared.", "r²SCAN puts grey tin, the reference for Sn, about 0.1 eV per atom too far below white tin, the metal (against the real difference in Mehl et al., arXiv:2010.07168). So a metal's formation energy can be about 0.1 eV too high for each Sn atom, as our fit to measured intermetallics also finds, with a wide scatter. That changes its energy above the hull only where elemental Sn is a competing phase.", "Actinium has no stable isotope, so this crystal is radioactive."], "values": {"formation_energy_eV_per_atom": -0.71, "energy_above_hull_meV_per_atom": 0, "cohesive_energy_eV_per_atom": 5.1, "band_gap_eV": 0.0, "states_at_fermi_level_per_eV_per_atom": 0.34, "unenhanced_sommerfeld_coefficient_mJ_per_K2_per_mol_of_atoms": 0.79, "density_g_per_cm3": 10.36, "volume_Å3_per_atom": 20.65, "magnetic_order": "none", "formation_energy_with_spin_orbit_eV_per_atom": -0.71, "band_gap_with_spin_orbit_eV": 0.0, "states_at_fermi_level_with_spin_orbit_per_eV_per_atom": 0.32, "dimensions_of_bonding": 3, "is_polar": false, "nearest_neighbours_Å": {"Rh–Sn": 2.65, "Ac–Sn": 3.43}, "neighbours": {"Ac": "6 Sn at 3.43 Å, 12 Rh at 3.60 Å and 2 Ac at 4.05 Å", "Rh": "4 Sn at 2.65 Å, 4 Rh at 2.97 Å and 4 Ac at 3.60 Å", "Sn": "6 Rh at 2.65 Å, 3 Ac at 3.43 Å and 3 Sn at 3.43 Å"}, "lowest_mixture_of_other_formulas": [{"formula": "AcRh6Sn4", "space_group": "P-6m2", "share_of_atoms": 0.458, "formation_energy_eV_per_atom": -0.575, "structure_is_from": "OQMD"}, {"formula": "AcRh2Sn", "space_group": "P6_3/mmc", "share_of_atoms": 0.333, "formation_energy_eV_per_atom": -0.735, "structure_is_by_analogy": true}, {"formula": "AcRh2Sn2", "space_group": "P4/nmm", "share_of_atoms": 0.208, "formation_energy_eV_per_atom": -0.796, "structure_is_from": "Alexandria"}], "energy_above_that_mixture_meV_per_atom": -36}, "structure": {"cell": {"a": 5.945, "c": 4.049}, "sites": [["Ac", "1a", 0, 0, 0], ["Rh", "3g", 0.5, 0, 0.5], ["Sn", "2c", "1/3", "2/3", 0]], "relaxed_in": "r²SCAN", "before_relaxation": {"source": "a calculated one from the Alexandria database", "space_group": "P6/mmm", "cell": {"a": 5.952, "c": 4.107}, "sites": [["Ac", "1a", 0, 0, 0], ["Rh", "3g", 0.5, 0, 0.5], ["Sn", "2c", "1/3", "2/3", 0]]}}, "notes_on_the_results": {"notes": ["The relaxed crystal is itself among the listed phases, one from Alexandria.", "No lower state came from starting with parallel spins."]}, "run_times": {"relaxation_and_ground_state": ["The learned potential PET-MAD, first guess at the structure, which DFT may not use (6 atoms): 11 s on 4 vCPUs (AMD EPYC).", "r²SCAN single point, 5 runs (6 atoms): from 7 s (324 k-points, light settings) to 34 s (96 k-points, spin-polarised) on 4 vCPUs (Intel Xeon), summing to 89 s.", "r²SCAN relaxation, 2 runs (6 atoms): 35 s (441 k-points, 6 steps) and 59 s (972 k-points, 4 steps) on 4 vCPUs (Intel Xeon 6975P-C).", "r²SCAN single point with band energies (6 atoms, 490 k-points, bands at 164 k-points): 29 s on 4 vCPUs (Intel Xeon 6975P-C).", "r²SCAN single point with density of states (6 atoms, 175 k-points, 1,400-point k-mesh for the density of states): 9 s on 4 vCPUs (Intel Xeon 6975P-C).", "r²SCAN+SOC single point with density of states (6 atoms, 175 k-points, 1,400-point k-mesh for the density of states): 35 s on 16 vCPUs (AMD EPYC).", "Together these used 25 vCPU-minutes."]}}